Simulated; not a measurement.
{"formula": "KTlPuCl6", "space_group": "P-31c", "property": "magnetic ground state among collinear orders", "method": {"name": "r²SCAN+rVV10", "program": "dft", "known_error": "On compounds of Ce, Yb and the actinides in our tests, it told rightly whether a magnet has a net moment or is an antiferromagnet in 29 of 41, and gave moments to 30 of 43 that have no magnetic order."}, "notes": ["The moments are spins alone, and a site's is that within a sphere whose radius is about 0.4 of its atom's shortest bond.", "The values with spin–orbit coupling rest on a further run, with no atom moved and the spins started along c. All the others leave it out. A small change in an actinide's spin doesn't show that the coupling matters little.", "A partly filled 5f shell has several states in r²SCAN, and a calculation can end in one that is up to 0.1 eV per atom above the lowest, with another gap and another ranking of the magnetic orders.", "The moments on plutonium are the spins alone, without the orbital moment, which opposes the spin and is usually as large or larger. The real moments on plutonium, and their order, may be quite different, or they may vanish.", "r²SCAN puts the filled 5f levels of plutonium too high and the empty ones too low, so the real gap may be much wider than r²SCAN's, as it was by 1.5 to 2 eV in our tests of three dioxides.", "With spin–orbit coupling a gap in r²SCAN+rVV10 is usually too narrow, so it needn't be nearer the real one than the gap without."], "caution": "Some of these results are doubtful; see the notes after them.", "values": {"magnetic_order": "ferromagnetic", "kind_of_order_is_decided_in_this_method": false, "net_moment_μB_per_formula_unit": 4.0, "magnetisation_T": 0.16, "site_moments_μB": {"Pu": 3.87}, "with_spin_orbit": {"sizes_of_spin_moments_μB": {"Pu": 3.67}, "net_spin_moment_μB_per_formula_unit": 3.85}, "without_it_on_the_same_k_points": {"sizes_of_spin_moments_μB": {"Pu": 3.87}, "net_spin_moment_μB_per_formula_unit": 4.0}, "list_of_orders_from_another_structure_or_filling": [{"order": "spins opposed in 1/3 of the Pu–Pu pairs at 7.33 Å", "energy_meV_per_magnetic_atom": -208}, {"order": "parallel spins", "energy_meV_per_magnetic_atom": 0}, {"order": "spins opposed in all of the Pu–Pu pairs at 7.33 Å", "energy_meV_per_magnetic_atom": 0.1}]}, "structure": {"cell": {"a": 7.663, "c": 11.675}, "sites": [["K", "2c", "1/3", "2/3", 0.25], ["Tl", "2b", 0, 0, 0], ["Pu", "2d", "2/3", "1/3", 0.25], ["Cl", "12i", 0.0496, 0.386, 0.6257]], "relaxed_in": "r²SCAN+rVV10", "starting_structure": "a calculated one from the Alexandria database"}, "ground_state": {"method": "r²SCAN+rVV10", "program": "dft", "energy_above_hull_meV_per_atom": 39}, "notes_on_the_results": {"notes": ["By their coarse meshes of k-points, the list's energies can be several meV off.", "The runs in the list of orders had another structure, spin state or filling of the orbitals than the ground state, so their energies don't measure the coupling of its spins.", "The magnetic order is undecided, since the lowest states are too close to rank with confidence. One of them has opposed spins and no net moment, and the values are for another.", "This is the lowest state found from 13 collinear starts. The list's distances and energies, per Pu, are from rougher runs with fewer k-points, on one structure close to the final one. With the two compared states relaxed and with the full k-points, the best other state lies 0.1 meV per Pu higher.", "Parallel spins gain 132 meV per Pu by a distortion that changes the crystal's symmetry, to which an opposed order led, and the comparison allows for that. Much of that gain may come from another filling of the f orbitals, and not from the atoms' moves.", "A distortion to a lower symmetry strains the crystal by up to 0.2% and shifts atoms by up to 0.07 Å, which is averaged out in the structure that is given.", "The list has an opposed order 208 meV per Pu below parallel spins, and no final run has, so they probably reached different fillings of the orbitals. So the order is in doubt, and the final runs' difference needn't be a coupling of the spins.", "The ground state's band edges weren't searched for again with spin–orbit coupling, so its gap with that may be too wide."]}}